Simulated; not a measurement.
{"formula": "La2RuZn2", "space_group": "C2/m", "property": "orbital make-up of the electronic states", "method": {"name": "r²SCAN, with Löwdin's projections of the states", "program": "our DFT code", "known_error": "In our tests on 61 crystals, our DFT code and VASP agreed within 0.05 eV on a centre and 1 point on a share nine times in ten, but another choice of orbitals often changes a share by 10 to 60% of itself, and typically moves a centre by 0.1 eV, or by 0.3 for an early metal's d and 0.7 for a metal's p."}, "notes": ["Our DFT code projects the states on free atoms' orbitals, made orthogonal by Löwdin's method, and our own script averages over energy, so counts and shares are approximate.", "A shell's centre is the mean energy of the middle 80% of its filled states, over all its element's atoms, and its marks are the means around their 10% and 90% points. Its count includes its share of the bonds, so a formally empty shell has one too.", "In our tests against measurement (in arXiv:1505.05245 and arXiv:2007.11150), r²SCAN put the d states of Zn and Cd 1.6 to 3.2 eV too high.", "Energies are from the Fermi level, and states are counted down to −12 eV, or −17 for La 5d and Zn 3d. A shell may have gaps between its marks, so its centre is a mean and needn't be a level. Weight in a distant band can pull a mark far out, and the centre too.", "Densities of states are of both spins, and are converged to about 5%, except beside narrow peaks and in dips. Those at the Fermi level are averaged over about 0.1 eV, so beside a steep edge they take in its tail.", "The rest of the states lies in shells that aren't named, such as most elements' outer s, or in no orbital, as between the atoms. Most metals' empty p shells aren't projected on, so their neighbours' counts and shares take in part of that weight.", "The d shell of La is wide enough to take in part of the neighbours' states, so its weight in the filled states and at the Fermi level can be too high.", "The f shell of La is empty in the free atom, so its count is mixed in from other states, and its weight in the filled states and at the Fermi level depends much on the projection."], "structure": {"cell": {"a": 11.505, "b": 3.922, "c": 12.166, "beta": 117.73}, "sites": [["La", "4i", 0.0817, 0, 0.3587], ["La", "4i", 0.2146, 0, 0.1236], ["Ru", "4i", 0.2754, 0, 0.7], ["Zn", "4i", 0.3825, 0, 0.4124], ["Zn", "4i", 0.4935, 0, 0.1114]], "relaxed_in": "r²SCAN", "starting_structure": "a calculated one from the Alexandria database"}, "values": {"filled_shells": {"La 5d": {"electrons_per_atom": 2.4, "centre_eV": -1.86, "lower_mark_eV": -4.7, "upper_mark_eV": -0.3}, "La 4f": {"electrons_per_atom": 0.2, "centre_eV": -1.44, "lower_mark_eV": -3.6, "upper_mark_eV": -0.2}, "Ru 4d": {"electrons_per_atom": 7.6, "centre_eV": -1.82, "lower_mark_eV": -3.2, "upper_mark_eV": -1.0}, "Zn 3d": {"electrons_per_atom": 9.9, "centre_eV": -7.24, "lower_mark_eV": -7.5, "upper_mark_eV": -7.0}}, "states_at_the_fermi_level_per_eV_per_atom": 0.68, "mean_states_per_eV_per_atom_in_ranges_from_the_fermi_level": {"−1.5 to 0 eV": 0.72, "−0.3 to 0 eV": 0.67, "0 to 0.3 eV": 0.71, "0 to 1.5 eV": 0.81}, "shares_at_the_fermi_level_percent": {"La 5d": 53, "Ru 4d": 14, "La 4f": 5, "Zn 3d": 1, "the rest": 27}, "states_at_the_fermi_level_per_eV_per_atom_of_its_element": {"La 5d": 0.9, "La 4f": 0.082, "Ru 4d": 0.48, "Zn 3d": 0.011}}, "ground_state": {"method": "r²SCAN", "program": "our DFT code", "energy_above_hull_meV_per_atom": 48, "magnetic_order": "none"}, "notes_on_the_results": {"notes": ["Within 1.5 eV of the Fermi level the density of states, per eV and atom and averaged over about 0.1 eV, is highest (1.21) at the lower end of that range. Within 1.5 eV of the Fermi level it is lowest (0.48) at −0.85 eV."]}, "run_times": {"this_property": ["Our DFT code, r²SCAN single point with density of states (10 atoms, 10×10×10 k-mesh, 18×18×18 k-mesh for the density of states): 4.0 min on 16 vCPUs (AMD EPYC)."]}}